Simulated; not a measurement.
{"reaction": "InMe2(NHEt) → InHMe2 + HN=CHMe", "what": "β-Hydride elimination from NHEt in (ethylamido)dimethylindium, in the gas", "ligands": {"Me": "methyl", "NHEt": "ethylamido"}, "about": "Each species is calculated as one uncharged molecule in vacuum, in its lowest form found, whatever its form in a real solid, liquid or vapour. Molecules are chosen to fill series, and some have never been made.", "series": ["β-Hydride elimination from NHEt in MMe2(NHEt), in the gas", "β-Hydride elimination from X in InMe2X, in the gas"], "method": {"program": "The DFT code, in Gaussian basis sets, with all electrons and scalar relativity (X2C).", "structures": "Shapes, conformers and spins were searched with the learned potential OrbMol-v2. The lowest few of each spin were then relaxed in PBE0-D3(BJ), which also gave the harmonic vibrations. That used x2c-TZVPPall on C and H, and the energies' basis on other atoms.", "energies": "Single points on those structures, each with a search for lower electronic states, in x2c-TZVPPall (quadruple zeta from K on) with added diffuse functions, and with no counterpoise correction. Open shells are unrestricted, and so is a singlet where that lowers it. Each species has the spin that is lowest in ωB97M-V, which is the main method. ωB97M(2) is a double hybrid.", "CCSD(T)": "On restricted Hartree–Fock orbitals, in x2c-TZVPPall, plus MP2's change on going to x2c-QZVPPall with added diffuse functions. Hf to Hg instead have cc-pwCVTZ-PP and cc-pwCVQZ-PP, with core potentials. The valence is correlated, with any shells just under it, and the rest is frozen. It isn't extrapolated to a complete basis.", "thermal_terms": "An ideal gas at 1 bar, of rigid rotors with PBE0-D3(BJ)'s unscaled harmonic vibrations. The entropy of modes under about 100 cm⁻¹ is damped by Grimme's formula. Only one conformer counts, so entropies and free energies of floppy molecules are rough. All the methods share these terms, and the spin–orbit shift.", "charges_and_bond_orders": "Intrinsic charges and spin populations come from the DFT code's own form of intrinsic atomic orbitals, and bond orders are Wiberg–Mayer indices in similar orbitals.", "spin_orbit_coupling": "Its shift is that of self-consistent two-component PBE0, in a triple-zeta basis with spin–orbit core potentials on heavy atoms. A light degenerate radical has its first-order lowering instead, and a free F, Cl or Br atom has its hydride's shift plus that lowering (an atom's from the DFT code's built-in PBE atom)."}, "check_against_measurements": "This kind of step is unchecked, as the check had no such case. On 16 measured enthalpies of reductive elimination (of H2, CH4, SiH4 or a halogen, mostly from groups 13 and 14), ωB97M-V is off by a mean of 11 kJ/mol (3.7%), and passes the marks that were set beforehand.", "check_of_the_search": "Of 139 random reactions that were searched again, with 2.5 times the effort and other random starts, 0 of 263 species and 2 of 32 saddles came out over 4 kJ/mol lower. The largest fall in a barrier was 41 kJ/mol (13%). The reaction enthalpies moved by a mean of 0.1 kJ/mol (0.04%). That leaves out 1 whose repeat hadn't ended.", "products_less_reactants": {"enthalpy_at_298_K_kJ_per_mol": {"ωB97M-V": 103.5, "PBE0-D3(BJ)": 113.4, "r²SCAN-D4": 109.5, "ωB97M(2)": 109.7, "CCSD(T)": 109.2}, "agreement": "The 5 values agree on its sign. They span 10 kJ/mol, or 10% of ωB97M-V's.", "its_parts_kJ_per_mol": {"ωB97M-V electronic energy": 123.3, "spin–orbit shift": -0.2, "PBE0-D3(BJ) zero-point energy": -20.8, "heating to 298 K": 1.1}, "PBE0-D3(BJ)_entropy_at_298_K_J_per_mol_K": 158, "ωB97M-V_Gibbs_energy_at_1_bar_kJ_per_mol": {"298 K": 56, "500 K": 22, "700 K": -12}, "D3(BJ)_dispersion's_part_of_PBE0's_value_kJ_per_mol": 9.4}, "barrier": {"path": "One step, in the reactant's spin, in which a hydrogen moves from the ligand's β carbon to the centre, through a four-membered ring. No other mechanism was searched, and one may be faster.", "search": "It's the lowest found in 16 tries with the learned potential OrbMol-v2, refined in PBE0-D3(BJ). Only the potential's own saddle, which lies close by, was followed downhill to both sides.", "check_against_measurements": "This reaction counts as unchecked, as the check had too few cases like it. A check on 9 measured activation energies (of β-hydride elimination from alkyls of B, Al and Ga, and of the decay of SiH4, Si2H6 and GeH4) missed its marks, as only 5 gave a saddle in PBE0. With ωB97M-V added for such saddles, 9 of the same cases give one, and ωB97M-V is off by a mean of 10 kJ/mol (6.3%), and most on Si2H6, whose saddle lies under its products. Its changes between like molecules are 83% off, and too few are clear for a verdict.", "from_the_separate_reactants_to_the_saddle_without_tunnelling": {"enthalpy_at_298_K_kJ_per_mol": {"ωB97M-V": 128.3, "PBE0-D3(BJ)": 124.0, "r²SCAN-D4": 110.7, "ωB97M(2)": 130.7, "CCSD(T)": 130.0}, "agreement": "The 5 values agree on its sign. They span 20 kJ/mol, or 16% of ωB97M-V's.", "its_parts_kJ_per_mol": {"ωB97M-V electronic energy": 143.5, "spin–orbit shift": 0.1, "PBE0-D3(BJ) zero-point energy": -13.4, "heating to 298 K": -1.9}, "PBE0-D3(BJ)_entropy_at_298_K_J_per_mol_K": -17, "ωB97M-V_Gibbs_energy_at_1_bar_kJ_per_mol": {"298 K": 133, "500 K": 135, "700 K": 137}, "D3(BJ)_dispersion's_part_of_PBE0's_value_kJ_per_mol": -2.2}, "saddle_in_PBE0-D3(BJ)": {"imaginary_wavenumber_cm⁻¹": 705, "breaking": [{"bond": "C–H", "length_Å": 1.697, "order": 0.3}, {"bond": "In–N", "length_Å": 2.292, "order": 0.44}], "forming": [{"bond": "In–H", "length_Å": 1.903, "order": 0.49}], "moving_hydrogen's_intrinsic_charge_e": -0.18, "centre's_intrinsic_charge_e": 0.9, "atoms_Å": "In 0.000 0.000 0.000; C -0.315 -0.809 1.964; H 0.616 -1.239 2.332; H -0.641 -0.026 2.649; H -1.074 -1.589 1.936; C -1.022 1.075 -1.544; H -0.295 1.409 -2.283; H -1.522 1.948 -1.124; H -1.764 0.446 -2.035; C 3.615 -0.870 -0.154; C 2.502 0.058 -0.529; N 2.039 1.007 0.284; H 3.474 -1.263 0.853; H 4.552 -0.304 -0.172; H 3.698 -1.702 -0.852; H 1.318 -1.133 -0.774; H 2.426 0.283 -1.592; H 2.328 0.816 1.241"}}, "rates": {"method": "Transition-state theory for this one path, with no tunnelling or recrossing. It's capped where the step or its reverse would outrun the collisions of hard spheres 5 Å across. It's the forward rate alone, in the high-pressure limit, so a small molecule at a reactor's pressure can be far slower, and a surface far faster. The rates aren't checked against measurements, and an error of 10 kJ/mol changes one 8-fold at 300 °C. The methods share their entropies, whose error can be tenfold too, and isn't in the spread.", "200 °C": {"log10_of_the_rate_per_s": {"ωB97M-V": -1.9, "PBE0-D3(BJ)": -1.4, "r²SCAN-D4": 0.0, "ωB97M(2)": -2.2, "CCSD(T)": -2.1}, "spread_across_methods_in_powers_of_ten": 2.2, "in_ωB97M-V": {"set_by": "the saddle", "ΔH_kJ_per_mol": 128, "log10_of_the_prefactor_of_exp(−ΔH/RT)_per_s": 12.2}}, "300 °C": {"log10_of_the_rate_per_s": {"ωB97M-V": 0.7, "PBE0-D3(BJ)": 1.1, "r²SCAN-D4": 2.3, "ωB97M(2)": 0.5, "CCSD(T)": 0.5}, "spread_across_methods_in_powers_of_ten": 1.8, "in_ωB97M-V": {"set_by": "the saddle", "ΔH_kJ_per_mol": 127, "log10_of_the_prefactor_of_exp(−ΔH/RT)_per_s": 12.3}}, "400 °C": {"log10_of_the_rate_per_s": {"ωB97M-V": 2.5, "PBE0-D3(BJ)": 2.9, "r²SCAN-D4": 3.9, "ωB97M(2)": 2.4, "CCSD(T)": 2.4}, "spread_across_methods_in_powers_of_ten": 1.6, "in_ωB97M-V": {"set_by": "the saddle", "ΔH_kJ_per_mol": 127, "log10_of_the_prefactor_of_exp(−ΔH/RT)_per_s": 12.4}}}, "species": [{"species": "InMe2(NHEt)", "name": "(ethylamido)dimethylindium", "formula": "C4H12InN", "spin": "singlet", "starts_relaxed": {"by the learned potential": 32, "by DFT, until clearly higher": 3}, "in_PBE0-D3(BJ)": {"bonds_to_the_centre": [{"ligand": "Me", "count": 2, "distances_Å": {"In–C": 2.15}, "bond_order": 0.86, "relaxed_force_constant_N_per_m": 194, "ligand's_intrinsic_charge_e": -0.31}, {"ligand": "NHEt", "count": 1, "distances_Å": {"In–N": 2.029}, "bond_order": 0.96, "relaxed_force_constant_N_per_m": 275, "ligand's_intrinsic_charge_e": -0.37}], "angles_degrees": {"C–In–C": [133], "C–In–N": [112, 114]}, "centre's_charge_e": {"intrinsic": 0.99, "Bader": 1.33}, "dipole_moment_D": 0.57, "highest_filled_level_eV": -6.02, "orbital_gap_eV": 5.49, "zero_point_energy_kJ_per_mol": 400.6, "entropy_at_298_K_J_per_mol_K": 442, "strongest_harmonic_infrared_bands_[cm⁻¹,km/mol]": [[438, 73], [736, 61], [1160, 112], [2979, 82], [3111, 82]], "atoms_Å": "In 0.000 0.000 0.000; C -0.827 -0.207 1.973; H -0.665 -1.223 2.335; H -0.326 0.480 2.657; H -1.895 0.004 1.984; C -0.847 0.511 -1.910; H -0.298 1.348 -2.345; H -1.897 0.785 -1.822; H -0.761 -0.339 -2.588; C 3.788 0.905 -1.230; C 2.824 -0.271 -1.292; N 1.985 -0.400 -0.126; H 4.457 0.811 -0.370; H 3.240 1.844 -1.124; H 4.406 0.963 -2.131; H 3.400 -1.191 -1.467; H 2.181 -0.156 -2.171; H 2.517 -0.604 0.707"}}, {"species": "InHMe2", "name": "hydridodimethylindium", "formula": "C2H7In", "spin": "singlet", "starts_relaxed": {"by the learned potential": 16, "by DFT, until clearly higher": 1}, "in_PBE0-D3(BJ)": {"bonds_to_the_centre": [{"ligand": "H", "count": 1, "distances_Å": {"In–H": 1.738}, "bond_order": 0.9, "relaxed_force_constant_N_per_m": 178, "ligand's_intrinsic_charge_e": -0.2}, {"ligand": "Me", "count": 2, "distances_Å": {"In–C": 2.158}, "bond_order": 0.87, "relaxed_force_constant_N_per_m": 190, "ligand's_intrinsic_charge_e": -0.33}], "angles_degrees": {"C–In–C": [120], "C–In–H": [119, 121]}, "centre's_charge_e": {"intrinsic": 0.86, "Bader": 1.19}, "dipole_moment_D": 0.58, "highest_filled_level_eV": -7.2, "orbital_gap_eV": 5.99, "zero_point_energy_kJ_per_mol": 199.5, "entropy_at_298_K_J_per_mol_K": 337, "strongest_harmonic_infrared_bands_[cm⁻¹,km/mol]": [[330, 43], [450, 137], [707, 136], [740, 63], [1764, 290]], "atoms_Å": "In 0.000 0.000 0.000; H -0.787 -0.810 -1.321; C -1.087 1.377 1.258; H -1.017 1.059 2.300; H -0.637 2.370 1.189; H -2.137 1.447 0.980; C 2.093 -0.374 0.373; H 2.431 0.105 1.291; H 2.689 0.008 -0.460; H 2.279 -1.447 0.442"}}, {"species": "HN=CHMe", "name": "ethanimine", "formula": "C2H5N", "smiles": "CC=N", "spin": "singlet"}], "run_times": ["search over shapes, conformers and spins, with the learned potential OrbMol-v2, 3 runs (8 to 18 atoms): 20 to 127 s each on 4 vCPUs (AMD EPYC).", "PBE0-D3(BJ) relaxations and vibrations, in the DFT code (18 atoms): 224 s on 8 vCPUs (AMD EPYC).", "single points in four functionals, with PBE0's charges and bond orders, in the DFT code, 2 runs (18 atoms): 104 to 119 s each on 8 vCPUs (AMD EPYC).", "PBE0-D3(BJ) relaxations and vibrations, in the DFT code, 2 runs (8 to 10 atoms): 80 to 87 s each on 4 vCPUs (AMD EPYC).", "single points in four functionals, with PBE0's charges and bond orders, in the DFT code, 2 runs (8 to 10 atoms): 29 to 69 s each on 4 vCPUs (AMD EPYC).", "PBE0 single points without and with spin–orbit coupling, in the DFT code, 4 runs (8 to 18 atoms): 8 to 17 s each on 4 vCPUs (AMD EPYC).", "CCSD(T) in a triple-zeta basis, and MP2 in a quadruple-zeta one, in the DFT code, 2 runs (18 atoms): 173 to 246 s each on 16 vCPUs (AMD EPYC).", "CCSD(T) in a triple-zeta basis, and MP2 in a quadruple-zeta one, in the DFT code, 2 runs (8 to 10 atoms): 14 to 32 s each on 8 vCPUs (AMD EPYC).", "search for the saddle point, with the learned potential OrbMol-v2 (18 atoms): 332 s on 4 vCPUs (AMD EPYC).", "PBE0-D3(BJ) saddle search and vibrations, in the DFT code (18 atoms): 125 s on 8 vCPUs (AMD EPYC)."]}